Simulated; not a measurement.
{"material": "amorphous SiO₂/largely crystalline HfO₂ with an oxide layer of 75% Al and 25% Gd", "family": "dipole layers between amorphous silica and largely crystalline hafnia", "design": {"dopant": "Al", "codopant": "Gd", "share": 25}, "added_cations_1e14_per_cm2": {"Al": 5.44, "Gd": 1.81}, "method": "Learned potentials made this structure. NEP89 quenched the two films, and PET-MAD relaxed them, and then, with every mass set to 25 u, melted the middle of the stack at 5000 K, held it at 3200 K for 4.5 ps, cooled it to 1400 K in 9 ps and then to 100 K, and relaxed it. r²SCAN in VASP at 420 eV (PAW, Γ point, dipole correction) then relaxed it for up to 12 steps, towards 0.12 eV/Å. Atoms tagged 0 stayed where the potentials put them, and those tagged 2 moved as one body. A threshold shift is the vacuum step of a blank, which is the same stack with a layer of HfO₂, less this stack's. The learned potential is poor for open 4f shells, so it melted Y in place of Gd, and only the DFT relaxation tells the two apart. There Gd is trivalent, with its 4f electrons held in the core, so their levels are left out of the gap. Our DFT code has no PAW file of Eu, Gd or Yb with 4f in the core, so VASP calculated these cells. The undoped ones are our DFT code's.", "check_against_measurements": "This method missed its check: for six elements, differences between mean shifts were 0.32 V off, where 0.25 was allowed and predicting no change gives 0.44. That supports a large change's direction, and not its size. The other quantities are unchecked. Measured with Al alone, in other stacks: +40 mV for each 10¹⁴/cm² (Suarez-Segovia et al., IEEE Electron Device Letters), and +0.12 V for 0.56 nm of its oxide (Zheng et al., IEEE Transactions on Electron Devices, 2022). Measured with Gd alone, in other stacks: about −0.35 V from a cap of unknown dose, though +0.11 V without the gate's silicon overlayer (Caraveo-Frescas et al., Applied Physics Letters, 2012).", "limits": "There is no silicon channel, gate metal or fixed charge, and the layer was put at the interface by hand. The potentials have no explicit long-range electrostatics. PET-MAD's energies favour large dipoles more than r²SCAN's do, so it probably exaggerates differences between layers. The slab's free faces can set its gap. The melt's height is fixed by an assumed volume for each oxide, which the added thickness mostly repeats.", "note": "This is one small glass. Its step scatters from glass to glass by 0.6 to 1.2 V, depending on the layer, so only the mean of many is a prediction. A state's shares are of its weight inside VASP's PAW spheres, and another division would give other shares.", "zero_of_the_shifts": "The blank only adds HfO₂ to HfO₂, which should shift nothing, yet its vacuum step lies 0.26 ± 0.05 V from that of the stack with no layer, for an unknown cause. So the zero of these shifts is unsure by about that much, and those from the blank were mostly more negative than the measured ones. This layer's mean shift is negative from the blank and positive from the stack with no layer, so the calculation doesn't show which way it moves a threshold.", "threshold_shift_of_all_cells_V": {"mean": -0.094, "standard_error": 0.076, "cells": 127, "mean_from_the_stack_with_no_layer": 0.171}, "r2SCAN": {"vacuum_step_hafnia_less_silica_eV": -1.875, "slab_gap_eV": 3.732, "highest_filled_state_shares": {"O": 0.97, "Si": 0.01, "Hf": 0.01, "Gd": 0.01, "Al": 0.01}, "lowest_empty_state_shares": {"O": 0.18, "Si": 0.0, "Hf": 0.82, "Gd": 0.0, "Al": 0.0}, "threshold_shift_V": 0.355, "largest_force_left_eV_per_angstrom": 0.063, "dopants": {"Al": {"effective_coordination_number": 4.19, "oxygen_bond_angstrom": 1.803, "share_of_its_oxygens_on_Si": 0.11, "share_of_its_oxygens_on_Hf": 0.74}, "Gd": {"effective_coordination_number": 4.38, "oxygen_bond_angstrom": 2.252, "share_of_its_oxygens_on_Si": 0.33, "share_of_its_oxygens_on_Hf": 0.56}}, "Si_O_Si_bridges": 45, "oxygens_on_one_Si": 6, "O_O_bonds": 0}, "structure_from_the_learned_potentials": {"cell_angstrom": [10.5, 10.5, 29.0], "elements": "O Si O Si O O O Si O O Si Si O O Si Si O Si O Si O O O O O O Si O O Si Si O Si O O O O O O O O O Si O Si Si Si Si O O O O O O O O Si Si O O O O Si Si O O Si O O O O Si O O Hf O Hf O O O O O O O Hf Hf O Hf O O O O O O O O O O O Hf O Hf O O O Hf Hf O Hf O Hf O O O O Hf O O O O O Hf Hf Hf O Hf O Hf O O O O O Hf Hf O Hf Hf Hf O Hf O Hf O O O Gd O O Al O Gd O O Al Al O O O Al O Al O Al", "tags": "10011010111001110001011000111001110010000001100101111000100010110011111012112111111111122212211122222221211122212221212122211111222121122221112211111111111111111111", "positions_angstrom": [[5.809, 9.092, 13.309], [8.084, 5.656, 6.714], [2.458, 1.23, 7.91], [0.731, 1.359, 12.074], [4.063, 6.242, 10.08], [4.621, 7.228, 5.619], [2.515, 3.008, 9.941], [8.967, 0.831, 7.298], [3.575, 7.106, 12.633], [5.95, 8.164, 10.72], [2.876, 3.354, 11.472], [7.81, 8.662, 6.915], [7.625, 8.585, 8.548], [8.944, 6.363, 11.062], [3.012, 6.374, 11.346], [6.602, 9.206, 9.651], [8.011, 5.58, 8.342], [2.859, 3.557, 5.881], [8.404, 7.239, 6.387], [9.355, 6.023, 12.617], [5.014, 1.647, 7.356], [6.362, 3.359, 15.779], [7.178, 2.935, 11.801], [6.356, 9.006, 6.283], [0.539, 3.223, 8.078], [4.599, 8.04, 8.082], [5.746, 2.272, 11.327], [9.105, 4.042, 10.046], [7.99, 8.296, 12.266], [5.016, 5.669, 6.033], [3.93, 6.607, 8.508], [5.531, 0.845, 12.027], [1.228, 7.395, 9.314], [2.536, 4.883, 11.73], [9.648, 1.973, 6.349], [4.716, 5.544, 7.611], [1.154, 0.738, 10.608], [10.43, 6.488, 9.066], [6.643, 5.344, 5.949], [5.637, 10.237, 8.872], [2.336, 6.854, 8.266], [2.965, 3.714, 7.492], [6.07, 1.26, 8.503], [6.006, 1.052, 14.581], [6.396, 7.91, 12.295], [10.417, 3.417, 6.56], [4.815, 8.59, 6.553], [8.42, 9.772, 11.76], [9.85, 0.458, 8.592], [9.849, 9.634, 11.061], [7.497, 10.244, 10.513], [1.91, 2.441, 12.41], [1.729, 7.194, 10.82], [3.967, 4.629, 5.286], [7.546, 1.38, 7.856], [0.984, 8.976, 9.158], [6.304, 0.173, 13.304], [3.644, 0.997, 6.768], [3.87, 9.921, 6.338], [9.304, 4.615, 6.329], [0.541, 0.341, 13.289], [1.226, 3.705, 5.577], [9.121, 5.64, 9.584], [8.758, 3.296, 11.447], [8.76, 9.914, 6.51], [3.258, 1.998, 5.521], [0.188, 10.224, 9.784], [0.366, 5.936, 13.14], [5.867, 2.254, 9.731], [8.886, 4.41, 12.622], [9.78, 2.101, 11.74], [2.073, 2.758, 8.444], [6.798, 2.173, 17.95], [3.314, 9.137, 21.892], [5.32, 1.613, 16.358], [8.688, 7.832, 20.095], [1.561, 8.023, 22.178], [8.777, 5.314, 19.192], [1.564, 2.862, 20.1], [3.301, 1.815, 15.52], [9.252, 9.398, 15.266], [8.756, 0.281, 19.448], [5.104, 2.521, 20.062], [1.433, 2.651, 17.686], [3.402, 3.021, 19.048], [3.154, 6.751, 19.561], [5.493, 10.129, 16.661], [10.312, 0.11, 23.281], [8.56, 4.208, 23.707], [5.059, 4.207, 23.714], [1.395, 4.118, 15.481], [8.563, 1.402, 23.656], [1.564, 9.462, 23.705], [5.146, 7.392, 19.871], [6.568, 4.871, 18.295], [0.3, 1.411, 15.824], [10.311, 9.138, 21.892], [8.56, 9.46, 23.707], [5.061, 6.65, 23.657], [3.313, 5.357, 23.283], [10.308, 1.36, 21.696], [3.314, 0.107, 23.284], [1.558, 6.652, 23.65], [9.48, 3.092, 17.761], [1.557, 1.403, 23.653], [10.354, 6.488, 19.454], [10.141, 9.43, 19.545], [6.026, 5.974, 15.659], [6.812, 0.108, 23.283], [3.314, 3.888, 21.892], [8.56, 2.772, 22.181], [6.965, 7.711, 17.86], [6.808, 3.889, 21.893], [3.313, 1.361, 21.701], [5.062, 9.459, 23.71], [2.078, 0.884, 16.903], [6.806, 6.611, 21.701], [3.331, 8.157, 18.056], [6.809, 9.139, 21.891], [0.845, 0.288, 18.72], [10.311, 6.61, 21.697], [8.56, 8.023, 22.181], [6.81, 5.357, 23.285], [1.668, 7.666, 16.723], [3.758, 1.257, 17.991], [10.425, 2.056, 19.248], [3.981, 4.52, 14.354], [4.414, 6.382, 14.277], [1.564, 4.21, 23.707], [3.313, 6.611, 21.699], [5.065, 1.402, 23.659], [4.105, 3.771, 17.046], [8.563, 6.649, 23.651], [5.274, 8.866, 18.071], [7.035, 6.544, 19.463], [10.312, 3.886, 21.892], [5.061, 8.021, 22.182], [1.563, 2.772, 22.179], [10.312, 5.358, 23.28], [8.456, 2.746, 20.029], [6.77, 1.172, 19.651], [1.341, 7.962, 20.133], [5.06, 2.771, 22.183], [6.81, 1.363, 21.699], [1.463, 9.593, 16.017], [3.06, 7.023, 15.572], [8.599, 7.638, 15.926], [9.405, 4.178, 15.301], [6.104, 6.464, 12.937], [0.106, 10.396, 14.922], [1.479, 6.13, 18.361], [7.35, 4.537, 14.281], [5.731, 10.056, 19.503], [4.469, 3.164, 11.736], [7.943, 3.647, 18.511], [0.036, 3.109, 16.286], [10.153, 8.063, 18.072], [3.724, 4.958, 19.319], [0.136, 6.705, 15.852], [3.075, 3.595, 15.515], [7.928, 0.235, 12.974], [0.236, 5.3, 14.786], [8.54, 6.451, 13.989], [5.656, 4.633, 16.775]]}, "structure_after_r2SCAN": {"cell_angstrom": [10.5, 10.5, 29.0], "elements": "O Si O Si O O O Si O O Si Si O O Si Si O Si O Si O O O O O O Si O O Si Si O Si O O O O O O O O O Si O Si Si Si Si O O O O O O O O Si Si O O O O Si Si O O Si O O O O Si O O Hf O Hf O O O O O O O Hf Hf O Hf O O O O O O O O O O O Hf O Hf O O O Hf Hf O Hf O Hf O O O O Hf O O O O O Hf Hf Hf O Hf O Hf O O O O O Hf Hf O Hf Hf Hf O Hf O Hf O O O Gd O O Al O Gd O O Al Al O O O Al O Al O Al", "tags": "10011010111001110001011000111001110010000001100101111000100010110011111012112111111111122212211122222221211122212221212122211111222121122221112211111111111111111111", "positions_angstrom": [[5.874, 9.241, 13.342], [8.084, 5.656, 6.714], [2.458, 1.23, 7.91], [0.817, 1.433, 12.04], [4.084, 6.273, 10.083], [4.621, 7.228, 5.619], [2.542, 3.081, 9.924], [8.967, 0.831, 7.298], [3.648, 7.2, 12.609], [5.998, 8.233, 10.759], [2.941, 3.436, 11.445], [7.81, 8.662, 6.915], [7.625, 8.585, 8.548], [8.935, 6.452, 11.053], [3.044, 6.437, 11.352], [6.636, 9.244, 9.656], [8.011, 5.58, 8.342], [2.859, 3.557, 5.881], [8.404, 7.239, 6.387], [9.437, 6.148, 12.594], [5.014, 1.647, 7.356], [6.432, 3.613, 15.816], [7.243, 3.05, 11.799], [6.356, 9.006, 6.283], [0.539, 3.223, 8.078], [4.599, 8.04, 8.082], [5.813, 2.386, 11.305], [9.149, 4.111, 10.065], [8.048, 8.431, 12.291], [5.016, 5.669, 6.033], [3.93, 6.607, 8.508], [5.583, 0.971, 12.03], [1.23, 7.399, 9.311], [2.568, 4.949, 11.759], [9.648, 1.973, 6.349], [4.716, 5.544, 7.611], [1.191, 0.809, 10.555], [10.43, 6.488, 9.066], [6.643, 5.344, 5.949], [5.637, 10.237, 8.872], [2.336, 6.854, 8.266], [2.965, 3.714, 7.492], [6.07, 1.26, 8.503], [6.088, 1.263, 14.564], [6.461, 8.044, 12.33], [10.417, 3.417, 6.56], [4.815, 8.59, 6.553], [8.468, 9.895, 11.749], [9.85, 0.458, 8.592], [9.899, 9.73, 11.076], [7.537, 10.309, 10.487], [2.017, 2.485, 12.378], [1.745, 7.227, 10.818], [3.967, 4.629, 5.286], [7.546, 1.38, 7.856], [0.984, 8.976, 9.158], [6.364, 0.334, 13.312], [3.644, 0.997, 6.768], [3.87, 9.921, 6.338], [9.304, 4.615, 6.329], [0.648, 0.43, 13.269], [1.226, 3.705, 5.577], [9.109, 5.688, 9.586], [8.834, 3.386, 11.477], [8.76, 9.914, 6.51], [3.258, 1.998, 5.521], [0.228, 10.258, 9.767], [0.451, 6.106, 13.112], [5.922, 2.286, 9.715], [8.991, 4.52, 12.633], [9.868, 2.199, 11.756], [2.073, 2.758, 8.444], [6.95, 2.456, 17.952], [3.471, 9.402, 21.864], [5.44, 1.864, 16.344], [8.85, 8.101, 20.074], [1.719, 8.288, 22.15], [8.926, 5.612, 19.141], [1.713, 3.117, 20.082], [3.436, 2.072, 15.536], [9.373, 9.649, 15.295], [8.936, 0.584, 19.422], [5.259, 2.803, 20.048], [1.538, 2.897, 17.671], [3.548, 3.288, 19.05], [3.31, 7.034, 19.543], [5.666, 10.412, 16.702], [10.47, 0.375, 23.253], [8.718, 4.473, 23.679], [5.217, 4.472, 23.686], [1.502, 4.362, 15.471], [8.721, 1.667, 23.628], [1.721, 9.727, 23.677], [5.298, 7.682, 19.87], [6.703, 5.148, 18.299], [0.438, 1.657, 15.788], [10.468, 9.403, 21.864], [8.718, 9.725, 23.679], [5.218, 6.915, 23.629], [3.47, 5.622, 23.255], [10.466, 1.625, 21.668], [3.471, 0.372, 23.256], [1.716, 6.916, 23.622], [9.61, 3.341, 17.752], [1.715, 1.668, 23.625], [10.496, 6.773, 19.44], [10.301, 9.711, 19.531], [6.073, 6.245, 15.698], [6.969, 0.373, 23.255], [3.472, 4.153, 21.864], [8.717, 3.037, 22.153], [7.089, 7.989, 17.87], [6.965, 4.154, 21.865], [3.471, 1.626, 21.673], [5.22, 9.724, 23.682], [2.197, 1.149, 16.906], [6.964, 6.876, 21.673], [3.49, 8.42, 18.033], [6.966, 9.404, 21.863], [1.009, 0.555, 18.721], [10.469, 6.875, 21.669], [8.718, 8.288, 22.153], [6.968, 5.622, 23.257], [1.777, 7.931, 16.737], [3.878, 1.526, 17.992], [10.565, 2.319, 19.224], [4.11, 4.746, 14.372], [4.483, 6.608, 14.301], [1.722, 4.474, 23.679], [3.47, 6.876, 21.671], [5.222, 1.666, 23.631], [4.188, 4.04, 17.07], [8.72, 6.914, 23.623], [5.419, 9.153, 18.097], [7.182, 6.821, 19.447], [10.47, 4.151, 21.864], [5.219, 8.286, 22.154], [1.721, 3.037, 22.151], [10.47, 5.622, 23.252], [8.609, 3.043, 20.02], [6.936, 1.457, 19.632], [1.493, 8.238, 20.121], [5.218, 3.036, 22.156], [6.968, 1.628, 21.671], [1.599, 9.853, 16.034], [3.136, 7.263, 15.572], [8.693, 7.862, 15.915], [9.504, 4.437, 15.328], [6.185, 6.605, 12.993], [0.244, 10.615, 14.928], [1.624, 6.422, 18.367], [7.367, 4.75, 14.234], [5.9, 10.344, 19.514], [4.543, 3.298, 11.682], [8.086, 3.929, 18.488], [0.144, 3.355, 16.265], [10.33, 8.346, 18.066], [3.854, 5.238, 19.314], [0.276, 6.966, 15.837], [3.18, 3.843, 15.524], [7.982, 0.382, 12.949], [0.331, 5.544, 14.786], [8.645, 6.617, 13.97], [5.74, 4.903, 16.81]]}, "run_times": ["melt and quench of 2 cells with the learned potential PET-MAD, 64 runs (164 atoms): 2,095 to 5,584 s each on 4 vCPUs (AMD EPYC, Intel Xeon).", "r²SCAN relaxation in VASP, 128 runs (164 atoms): 663 to 18,390 s each on 16 vCPUs (AMD EPYC, Intel Xeon).", "HSE06 single point in VASP, 4 runs (164 atoms): 1,049 to 1,639 s each on 16 vCPUs (AMD EPYC, Intel Xeon)."]}